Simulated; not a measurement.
{"formula": "Li3BO3", "space_group": "P2_1/c", "property": "effective masses", "method": {"name": "r²SCAN without spin–orbit coupling or phonons, as the bare bands' conductivity masses, averaged over each edge's carriers at 300 K", "program": "The DFT code and BoltzTraP2 26.3.1", "known_error": "We have no test on bands as narrow as its holes', whose masses depend strongly on the functional, and whose real carriers often hop as small polarons, while in our tests the electrons' masses of 12 semiconductors were 8% off HSE06's."}, "notes": ["A carrier's mass is the harmonic mean over directions.", "The distance to the next band is the least at one k-point, among the states within 0.1 eV of the edge.", "The remaining notes are on the crystal's structure and ground state.", "The gap in r²SCAN is typically 20 to 30% too narrow, by our tests."], "values": {"electron_mass_mₑ": 0.72, "electron_masses_by_direction_mₑ": {"along a": 0.53, "along b": 0.86, "normal to the ab plane": 0.9}, "electron_density_of_states_mass_mₑ": 0.73, "effective_density_of_conduction_states_at_300_K_per_cm3": 1.6e+19, "conduction_bottom_at": "Γ", "distance_to_the_next_conduction_band_eV": 0.7, "hole_mass_mₑ": 4.6, "hole_masses_by_direction_mₑ": {"at 4° from c": 3.0, "along b": 3.8, "at 4° from the normal to the bc plane": 16}, "hole_density_of_states_mass_mₑ": 6.6, "effective_density_of_valence_states_at_300_K_per_cm3": 4.2e+20, "valence_top_at": "Γ", "distance_to_the_next_valence_band_eV": 0.03}, "structure": {"cell": {"a": 3.24, "b": 9.143, "c": 8.272, "beta": 101}, "sites": [["Li", "4e", 0.0087, 0.2324, 0.4826], ["Li", "4e", 0.2239, 0.0231, 0.8879], ["Li", "4e", 0.4076, 0.5729, 0.8671], ["B", "4e", 0.302, 0.1861, 0.2458], ["O", "4e", 0.1363, 0.1736, 0.7215], ["O", "4e", 0.2725, 0.0935, 0.1118], ["O", "4e", 0.4728, 0.1375, 0.4015]], "relaxed_in": "r²SCAN", "starting_structure": "a measured one from the Crystallography Open Database"}, "ground_state": {"method": "r²SCAN", "program": "dft", "energy_above_hull_meV_per_atom": 0, "magnetic_order": "none"}, "run_times": {"this_property": ["r²SCAN single point with band energies, 5 runs (28 atoms, 48 k-points): from 8 s (bands at 84 k-points) to 13 s (bands at 320 k-points) on 16 vCPUs (AMD EPYC), summing to 50 s.", "r²SCAN single point with band energies (28 atoms, 48 k-points, bands at 1 k-point): 9 s on 4 vCPUs (AMD EPYC).", "BoltzTraP2, band interpolation and Boltzmann transport (28 atoms, 6 bands, 591 irreducible k-points): 5 s on 4 vCPUs (AMD EPYC).", "Together these used 14 vCPU-minutes."]}}